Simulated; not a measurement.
{"formula": "LaNb4S8", "space_group": "C2/m", "property": "plasma frequency and Fermi velocity", "method": {"name": "r²SCAN", "program": "The DFT code and BoltzTraP2 26.3.1", "known_error": "In our tests on 28 metals, its plasma frequencies missed the measured ones by 13% in the median and were mostly too high, most of all in the magnets Fe and FeSn, at 1.7 and 2.6 times the measured."}, "notes": ["BoltzTraP2 interpolated the bands from 770 irreducible k-points. The sums over the Fermi surface are at 300 K, without spin–orbit coupling. The plasma frequency is Drude's, unscreened. All electrons are taken to have one mean free path λ, which isn't calculated. Correlations that make electrons heavier are left out.", "These are the figures of the magnetic order that is given, and can change much with that order."], "caution": "Some of these results are doubtful; see the notes after them.", "values": {"plasma_frequency_eV": 0.53, "rms_fermi_velocity_1e5_m_per_s": 1.28, "resistivity_times_mean_free_path_1e-16_ohm_m2": 283, "lowest_plasma_frequency_eV": 0.14, "highest_plasma_frequency_eV": 0.65, "resistivity_times_mean_free_path_along_best_axis_1e-16_ohm_m2": 170, "resistivity_times_mean_free_path_along_worst_axis_1e-16_ohm_m2": null}, "structure": {"cell": {"a": 11.881, "b": 6.938, "c": 8.856, "beta": 127.45}, "sites": [["La", "2a", 0, 0, 0], ["Nb", "4h", 0, 0.2961, 0.5], ["Nb", "4i", 0.2805, 0, 0.5112], ["S", "4i", 0.0063, 0, 0.3253], ["S", "4i", 0.4639, 0, 0.2462], ["S", "8j", 0.2344, 0.2511, 0.2834]], "relaxed_in": "r²SCAN", "starting_structure": "a calculated one from the Alexandria database"}, "ground_state": {"method": "r²SCAN", "program": "dft", "energy_above_hull_meV_per_atom": 98, "magnetic_order": "antiferromagnetic"}, "notes_on_the_results": {"notes": ["The plasma frequency is 0.65 eV along a, 0.62 along b and 0.14 normal to the ab plane, with a root mean square of 0.53. On their own k-mesh, these sums have 0.14 states per eV and atom at the Fermi level.", "The resistivity times λ is 170 × 10⁻¹⁶ Ω m² along a, 229 along b and 2800 normal to the ab plane, with a harmonic mean of 283. A product of over 999 isn't given as a value, since it is only rough, and the k-mesh's noise can make it far too low.", "A plasma frequency under 0.2 eV may be mostly the k-mesh's noise.", "In this method it has few carriers, whose number rests on a slight overlap of the bands, so these figures are only rough.", "The remaining notes are on the crystal's structure and ground state.", "Each spin is spread over several atoms or lies between them. The spin density's absolute value adds up to 1.09 μB per formula unit, and the moments within atomic spheres, without their signs, to 0.53. The state that counts as parallel spins has a net moment of 0.83 μB per formula unit, though part of that state's own spin density is opposed, so that its absolute value adds up to 1.16. DFT often gives a metal weak moments that the real one lacks, so this one's may not be real.", "The ground state's bands, in r²SCAN, touch or overlap only slightly, and that functional can close a real gap."]}, "run_times": {"this_property": ["r²SCAN single point with band energies, 8 runs (26 atoms, 147 k-points, spin-polarised): from 53 s (bands at 42 k-points) to 6.0 min (bands at 320 k-points) on 16 vCPUs (Intel Xeon), summing to 28 min.", "BoltzTraP2, band interpolation and Boltzmann transport, 4 runs (26 atoms, 14 bands): from 3 s (111 irreducible k-points) to 12 s (770 irreducible k-points) on 4 vCPUs (AMD EPYC), summing to 22 s.", "Together these used 7.4 vCPU-hours."]}}